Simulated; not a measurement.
{"formula": "LaAs2", "space_group": "P2_1/c", "property": "surface energy and band edges", "of": {"face": "(1 0 -2)", "termination": "As, with LaAs at 0.94 Å beneath it as cut"}, "method": {"name": "r²SCAN+rVV10 on a slab, with HSE06 for the band edges that are marked so", "program": "dft", "known_error": "In our tests on ten faces, ionisation energies were on average 0.4 eV off in HSE06 and 0.8 in r²SCAN, and up to 1.1 and 1.7 too low (MgO), and seven faces' affinities 0.3 and 0.4 eV off on average, and up to 0.9 and 1.2; the surface energy is untested."}, "notes": ["The cut breaks 14.9 La–As (3.14 to 3.25 Å) bonds per nm², for the two new faces together.", "The slab is bare and stoichiometric. A learned potential (PET-OMat) chose its cut and starting positions, from which r²SCAN+rVV10 relaxed it, with its middle held. A reconstruction may have been missed."], "caution": "The crystal's structure or ground state is in some doubt; see the notes after the results.", "values": {"surface_energy_J_per_m2": 0.77, "ionisation_energy_eV": 4.46, "electron_affinity_eV": 4.18, "ionisation_energy_hse06_eV": 4.49, "electron_affinity_hse06_eV": 4.1, "gap_at_face_eV": 0.29, "tensile_surface_stress_averaged_over_directions_N_per_m": 1.3, "outer_atoms_move_out_from_slab_middle_A": {"As": -0.02}}, "structure": {"cell": {"a": 4.24, "b": 6.935, "c": 10.683, "beta": 106.6}, "sites": [["La", "4e", 0.0877, 0.1847, 0.361], ["As", "4e", 0.284, 0.6228, 0.4506], ["As", "4e", 0.4649, 0.15, 0.6704]], "relaxed_in": "r²SCAN+rVV10", "starting_structure": "a calculated one from the Materials Project", "slab": {"atoms": 60, "thickness_A": 18.7, "surface_cell": {"a": 6.93, "b": 11.59, "gamma": 90.0}}}, "ground_state": {"method": "r²SCAN+rVV10", "program": "dft", "energy_above_hull_meV_per_atom": 0, "magnetic_order": "none"}, "notes_on_the_results": {"notes": ["The remaining notes are on the crystal's structure and ground state.", "In r²SCAN+rVV10, a gap as narrow as this crystal's is often half the real one, or less."]}, "run_times": {"this_property": ["The learned potential PET-OMat, first guess at the structure, which DFT may not use (12 atoms): 11 s on 4 vCPUs (AMD EPYC).", "The learned potential PET-OMat, screening and relaxations of candidate slabs, 3 runs (at most 128 atoms): from 40 s (1 face) to 3.6 min (16 faces) on 16 vCPUs, summing to 5.3 min.", "r²SCAN+rVV10 relaxation in a fixed cell, 8 runs (cell with vacuum): from 40 s (36 atoms, 8 k-points, 5 steps) to 3.8 min (72 atoms, 16 k-points, 7 steps) on 16 vCPUs (AMD EPYC), summing to 15 min.", "r²SCAN+rVV10 single point, 12 runs: from 9 s (12 atoms, 135 k-points) to 3.7 min (72 atoms, 30 k-points, cell with vacuum) on 16 vCPUs (AMD EPYC), summing to 13 min.", "r²SCAN+rVV10 single point with band energies (60 atoms, 15 k-points, bands at 14 k-points, cell with vacuum): 2.4 min on 16 vCPUs (AMD EPYC).", "r²SCAN+rVV10 single point with band energies, 2 runs (12 atoms, bands at 1 k-point): 14 s (48 k-points) and 17 s (72 k-points) on 4 vCPUs (AMD EPYC).", "HSE06 single point with band energies (12 atoms, 48 k-points, bands at 7 k-points): 53 s on 16 vCPUs (AMD EPYC).", "HSE06 single point (36 atoms, 6 k-points, cell with vacuum): 2.8 h on 16 vCPUs (AMD EPYC).", "HSE06 single point, 2 runs (48 atoms, cell with vacuum): 1.9 h (4 k-points) and 4.6 h (6 k-points) on 32 vCPUs (AMD EPYC).", "Together these used 262 vCPU-hours.", "These runs were for 3 cuts of its faces together."]}}